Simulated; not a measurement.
{"formula": "C4H2CuN2O2", "space_group": "C2/c", "property": "one free layer's structure and bands, and the energy to peel it off the crystal", "method": {"name": "r²SCAN+rVV10, with HSE06 for the gap that is marked so", "program": "dft", "known_error": "Layers with moments or a Hubbard U are all but untested against measurement, and in our tests of r²SCAN+rVV10 on others its exfoliation energies lay within the wide scatter of measurements for three crystals and 35% under the one measurement for a fourth, the gaps of 11 monolayers were on average a fifth narrower than tunnelling spectra give on a substrate (which itself narrows them), and the ionisation energies of three dichalcogenides were within 0.15 eV of the usual values on a substrate, so that with the narrow gaps their affinities came out 0.4 to 0.6 eV too large, while wide-gap BN's ionisation energy was 1.5 eV too small. Those tests were all without HSE06."}, "notes": ["X lies along the layer's a, and Y along its b.", "The layer's values leave out spin–orbit coupling.", "The free layer keeps the order of spins that it has within the crystal, and no other was tried.", "The shortest contact between the crystal's layers is H–H.", "The layer was relaxed with about 14 Å of vacuum between its images, keeping its symmetry, and wasn't tested for distortions or unstable vibrations. Its cell is converged to about 0.3% by its stress, with any steps made between relaxations in fixed cells.", "The space group and the ground state are the bulk crystal's, as are the sizes of the errors in the later notes, though their warnings about the method hold for the layer too.", "The remaining notes are on the crystal's structure and ground state.", "r²SCAN binds monovalent Cu in oxides too weakly against divalent Cu and the metal, by about 0.1 eV for each Cu atom in our test against measurement. So it makes Cu₂O unstable against CuO and Cu, though the real one is stable.", "Without a U, the gap in r²SCAN+rVV10 of a compound with moments on an open d shell can be several times too narrow.", "r²SCAN+rVV10 can choose the wrong magnetic order, or give one to a crystal that really has none."], "caution": "Some of these results are doubtful; see the notes after them.", "structure": {"free_layer": {"layer_group_in_its_standard_setting": "p2_1/b11", "cell": {"a": 4.772, "b": 12.918, "gamma": 90.0}, "columns": ["element", "x", "y", "height_Å", "moment_within_its_sphere_μB"], "atoms": [["Cu", 0.582, 0.6456, -0.121, 0.64], ["Cu", 0.918, 0.1456, -0.121, 0.64], ["Cu", 0.082, 0.8544, 0.121, -0.64], ["Cu", 0.418, 0.3544, 0.121, -0.64], ["C", 0.5409, 0.0209, -2.48, 0.0], ["C", 0.9591, 0.5209, -2.48, 0.0], ["C", 0.1356, 0.6005, -2.089, 0.0], ["C", 0.3644, 0.1005, -2.089, 0.0], ["C", 0.0459, 0.4373, -1.704, 0.0], ["C", 0.4541, 0.9373, -1.704, 0.0], ["C", 0.5602, 0.8325, -1.514, 0.0], ["C", 0.9398, 0.3325, -1.514, 0.0], ["C", 0.0602, 0.6675, 1.514, 0.0], ["C", 0.4398, 0.1675, 1.514, 0.0], ["C", 0.5459, 0.0627, 1.704, 0.0], ["C", 0.9541, 0.5627, 1.704, 0.0], ["C", 0.6356, 0.8995, 2.089, 0.0], ["C", 0.8644, 0.3995, 2.089, 0.0], ["C", 0.0409, 0.4791, 2.48, 0.0], ["C", 0.4591, 0.9791, 2.48, 0.0], ["O", 0.7234, 0.2995, -2.015, -0.01], ["O", 0.7766, 0.7995, -2.015, -0.01], ["O", 0.0942, 0.277, -0.681, 0.0], ["O", 0.4058, 0.777, -0.681, 0.0], ["O", 0.5942, 0.223, 0.681, 0.0], ["O", 0.9058, 0.723, 0.681, 0.0], ["O", 0.2234, 0.2005, 2.015, 0.01], ["O", 0.2766, 0.7005, 2.015, 0.01], ["N", 0.1858, 0.066, -1.137, 0.05], ["N", 0.3142, 0.566, -1.137, 0.05], ["N", 0.2406, 0.9664, -0.91, -0.06], ["N", 0.2594, 0.4664, -0.91, -0.06], ["N", 0.7406, 0.5336, 0.91, 0.06], ["N", 0.7594, 0.0336, 0.91, 0.06], ["N", 0.6858, 0.434, 1.137, -0.05], ["N", 0.8142, 0.934, 1.137, -0.05], ["H", 0.7081, 0.0229, -3.202, 0.0], ["H", 0.7919, 0.5229, -3.202, 0.0], ["H", 0.1403, 0.6801, -2.406, 0.0], ["H", 0.3597, 0.1801, -2.406, 0.0], ["H", 0.6403, 0.8199, 2.406, 0.0], ["H", 0.8597, 0.3199, 2.406, 0.0], ["H", 0.2081, 0.4771, 3.202, 0.0], ["H", 0.2919, 0.9771, 3.202, 0.0]], "relaxed_in": "r²SCAN+rVV10"}, "bulk_crystal": {"cell": {"a": 15.058, "b": 4.832, "c": 12.88, "beta": 100.56}, "sites": [["Cu", "8f", 0.2415, 0.168, 0.3526], ["C", "8f", 0.0829, 0.215, 0.9424], ["C", "8f", 0.1089, 0.3916, 0.8686], ["C", "8f", 0.1353, 0.3, 0.0377], ["C", "8f", 0.1485, 0.1958, 0.1456], ["O", "8f", 0.1141, -0.0164, 0.1724], ["O", "8f", 0.2053, 0.3468, 0.2131], ["N", "8f", 0.1731, 0.4319, 0.4174], ["N", "8f", 0.1886, 0.4875, 0.5204], ["H", "8f", 0.0331, 0.0531, 0.9277], ["H", "8f", 0.0876, 0.3969, 0.7843]], "relaxed_in": "r²SCAN+rVV10", "starting_structure": "a measured one from the Crystallography Open Database"}}, "values": {"exfoliation_energy_meV_per_Å2": 11.6, "exfoliation_energy_meV_per_atom": 16, "exfoliation_energy_from_a_better_stacking_meV_per_Å2": 11.8, "layer_band_gap_eV": 1.81, "layer_gap_is_direct": null, "layer_least_direct_gap_eV": 1.82, "layer_least_direct_gap_at": "X", "layer_band_gap_hse06_eV": 3.91, "layer_ionisation_energy_eV": 6.25, "layer_electron_affinity_eV": 4.44, "layer_magnetic_order": "antiferromagnetic", "layer_thickness_between_outermost_nuclei_Å": 6.4, "layer_strain_when_freed_percent": {"least": -1.2, "greatest": 0.3}, "layer_spacing_in_the_crystal_Å": 7.4, "shortest_contact_between_layers_Å": 2.33}, "ground_state": {"method": "r²SCAN+rVV10", "program": "dft", "energy_above_hull_meV_per_atom": 251, "magnetic_order": "antiferromagnetic"}, "notes_on_the_results": {"notes": ["By an estimate from runs of rigid layers, whose atoms were then relaxed, the crystal would gain 0.2 meV/Å² by sliding its layers to another stacking.", "The layer's gap comes out indirect, with its valence top at X and its conduction bottom at a point 0.7 of the way from Γ to X, but by under 0.1 eV, too little for the method to settle.", "In HSE06, by the DFT code, at the same positions and without spin–orbit coupling, the layer's gap is 3.91 eV. The crystal's gap in HSE06 is 3.77 eV."]}, "run_times": {"this_property": ["r²SCAN+rVV10 single point, 13 runs (44 atoms, spin-polarised): from 28 s to 46 s (both of those: 40 k-points) on 16 vCPUs (AMD EPYC), summing to 7.6 min.", "r²SCAN+rVV10 relaxation in a fixed cell, 8 runs (44 atoms, spin-polarised): from 52 s (10 k-points, cell with vacuum, 7 steps) to 92 s (40 k-points, 8 steps) on 16 vCPUs (AMD EPYC), summing to 8.8 min.", "r²SCAN+rVV10 single point with band energies, 2 runs (44 atoms, 10 k-points, spin-polarised, cell with vacuum): 64 s (bands at 30 k-points) and 76 s (bands at 20 k-points) on 16 vCPUs (AMD EPYC).", "HSE06 single point with band energies (44 atoms, 4 k-points, bands at 1 k-point, spin-polarised, cell with vacuum): 55 s on 32 vCPUs (AMD EPYC).", "HSE06 single point with band energies (44 atoms, 25 k-points, bands at 4 k-points, spin-polarised): 2.4 min on 16 vCPUs (AMD EPYC).", "Together these used 6.1 vCPU-hours."]}}